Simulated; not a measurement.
{"formula": "La7Bi3N2", "space_group": "I4/mmm", "property": "relaxed structure and formation energy", "method": {"name": "r²SCAN+rVV10", "program": "our DFT code"}, "notes": ["A learned potential took the relaxation's first steps, and DFT finished it. No distortion of lower symmetry was looked for, except any that an order of spins or orbitals brings, so the crystal may be unstable against one.", "The values with spin–orbit coupling rest on a further run, with no atom moved. All the others leave it out. In our tests on six compounds, our DFT code and VASP differed by 0.01 eV per atom on average in the coupling's effect on the formation energy.", "The hull is built from a list of measured and predicted phases of these elements, in the same method. Most of those were relaxed by a learned potential and then loosely by DFT, which in a few left the potential's cell as it was.", "Without spin–orbit coupling, which lowers free atoms of Tl, Pb, Bi and Po, the cohesive energy is too high.", "The states at the Fermi level are averaged over about 0.1 eV.", "A label such as La1 counts that element's sites, in the structure's order.", "The formation energy is relative to double hcp La, rhombohedral Bi and N₂ molecules.", "Our list of phases has no other structure of this formula, so none was compared."], "values": {"formation_energy_eV_per_atom": -1.208, "energy_above_hull_meV_per_atom": 39, "cohesive_energy_eV_per_atom": 5.11, "band_gap_eV": 0.0, "states_at_fermi_level_per_eV_per_atom": 0.82, "unenhanced_sommerfeld_coefficient_mJ_per_K2_per_mol_of_atoms": 1.94, "density_g_per_cm3": 7.88, "volume_Å3_per_atom": 28.56, "magnetic_order": "none", "formation_energy_with_spin_orbit_eV_per_atom": -1.191, "band_gap_with_spin_orbit_eV": 0.0, "states_at_fermi_level_with_spin_orbit_per_eV_per_atom": 0.83, "dimensions_of_bonding": 3, "is_polar": false, "nearest_neighbours_Å": {"La–N": 2.41, "La–Bi": 3.42}, "neighbours": {"La1": "2 N at 2.74 Å (180° apart), 8 La at 3.49 Å and 4 Bi at 3.57 Å", "La2": "1 N at 2.41 Å, 5 Bi (1 at 3.42 and 4 at 3.58 Å) and 4 La at 3.72 Å", "La3": "2 N at 2.54 Å (166° apart), 8 La (2 at 3.49, 4 at 3.57 and 2 at 3.72 Å) and 4 Bi (2 at 3.49 and 2 at 3.54 Å)", "Bi1": "12 La (8 at 3.49 and 4 at 3.57 Å) [cuboctahedron]", "Bi2": "9 La (1 at 3.42, 4 at 3.54 and 4 at 3.58 Å)", "N": "6 La (1 at 2.41, 4 at 2.54 and 1 at 2.74 Å) [NLa₆ octahedron, uneven bonds, angles 83 to 97°]"}, "lowest_mixture_of_other_formulas": [{"formula": "La2BiN", "space_group": "P4/nmm", "share_of_atoms": 0.667, "formation_energy_eV_per_atom": -1.521, "structure_is_from": "the Materials Project"}, {"formula": "La2Bi", "space_group": "I4/mmm", "share_of_atoms": 0.25, "formation_energy_eV_per_atom": -0.93, "structure_is_from": "the Materials Project"}, {"formula": "La", "share_of_atoms": 0.083}], "energy_above_that_mixture_meV_per_atom": 39}, "structure": {"cell": {"a": 5.045, "c": 26.928}, "sites": [["La", "2a", 0, 0, 0], ["La", "4e", 0, 0, 0.1911], ["La", "8g", 0, 0.5, 0.0898], ["Bi", "2b", 0, 0, 0.5], ["Bi", "4e", 0, 0, 0.3182], ["N", "4e", 0, 0, 0.1016]], "relaxed_in": "r²SCAN+rVV10", "before_relaxation": {"source": "a calculated one from the Alexandria database", "space_group": "I4/mmm", "cell": {"a": 5.072, "c": 27.116}, "sites": [["La", "2a", 0, 0, 0], ["La", "4e", 0, 0, 0.1911], ["La", "8g", 0, 0.5, 0.0904], ["Bi", "2b", 0, 0, 0.5], ["Bi", "4e", 0, 0, 0.318], ["N", "4e", 0, 0, 0.1002]]}}, "notes_on_the_results": {"notes": ["The relaxed crystal is itself among the listed phases, one from Alexandria.", "No lower state came from starting with parallel spins. The first, coarse run had moments, which died in the relaxation."], "on_the_method": {"known_error": "On compounds with a large volume per atom in our tests, it missed measured formation enthalpies by 0.06 eV per atom and volumes by 1.7% on average. Its competing phases and elements may have used any of our builds. Put on one zero, their energies agreed within 0.13 meV per atom in nine of ten, but about one magnetic run in fifty ended in another state."}}, "run_times": {"relaxation_and_ground_state": ["The learned potential PET-MAD, first guess at the structure, which DFT may not use (12 atoms): 15 s on 4 vCPUs (Intel Xeon).", "Our DFT code, r²SCAN+rVV10 single point, 3 runs (12 atoms): from 13 s (25 k-points, spin-polarised) to 21 s (256 k-points) on 4 vCPUs (Intel Xeon 6975P-C), summing to 49 s.", "Our DFT code, r²SCAN+rVV10 single point (12 atoms, 100 k-points, spin-polarised, light settings): 3 s on one H100 GPU.", "Our DFT code, r²SCAN+rVV10 single point (12 atoms, 100 k-points, light settings): 4 s on 16 vCPUs (AMD EPYC).", "Our DFT code, r²SCAN+rVV10 relaxation (12 atoms, 128 k-points, spin-polarised, 6 steps): 18 s on 16 vCPUs (AMD EPYC).", "Our DFT code, r²SCAN+rVV10 relaxation (12 atoms, 128 k-points, spin-polarised, 6 steps): 5 s on one H100 GPU.", "Our DFT code, r²SCAN+rVV10 single point with band energies (12 atoms, 128 k-points, bands at 91 k-points): 58 s on 4 vCPUs (Intel Xeon 6975P-C).", "Our DFT code, r²SCAN+rVV10 single point with density of states (12 atoms, 64 k-points, 512-point k-mesh for the density of states): 25 s on 4 vCPUs (AMD EPYC 9R45).", "Our DFT code, r²SCAN+rVV10+SOC single point with density of states (12 atoms, 64 k-points, 512-point k-mesh for the density of states): 72 s on 4 vCPUs (AMD EPYC 9R45).", "Together these used 20 vCPU-minutes and 8 s of an H100."]}}